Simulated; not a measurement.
{"formula": "BaMg5Bi4", "space_group": "P-3m1", "property": "point defect", "of": {"defect": "Cr on Mg's site", "site": ["Mg", "2d", "1/3", "2/3", 0.2048]}, "method": {"name": "r²SCAN+rVV10 supercell at one k-point, searched from several starting structures in PBEsol, corrected for its size, and set against HSE06's band edges", "program": "VASP 6.6.1, with our DFT code for the band edges and the permittivity, and pydefect 0.10.1 for the correction", "known_error": "Twenty-nine levels of Ti to Cu, nearly all in tetrahedral semiconductors, were 0.2 eV from measured ones on average, but both in gaps of over 3.5 eV were 0.8 too high; formation energies were 0.5 eV off for Schottky and Frenkel pairs, nearly all in halides, and a like calculation of neutral oxygen vacancies was 0.8 eV off."}, "notes": ["Charges from +4 to −2 were calculated, in a supercell of 60 atoms whose images lie 9.5 Å apart. There, at one mean-value k-point, away from Γ, VASP relaxed 40 defect structures with PBEsol, and then, with r²SCAN+rVV10, the best at each charge that the defect held. A relaxation stops, often at its first step in the second functional, once it is predicted to gain under 4 meV more in the first or 8 meV in the second, and that gain is counted. One that runs out of steps may have up to 50 meV left. The size correction (after Kumagai and Oba) uses a static permittivity of 23 to 24 by axis. Of three sites it is on the one that is lowest at a charge of +4, by 0.00 and 0.75 eV in PBEsol. Its other charges were started only there, and on another site its levels may differ.", "Where Cr has a partly filled d or f shell, its levels are less sure, since r²SCAN misplaces such a shell.", "The remaining notes are on the crystal's structure and ground state.", "Without spin–orbit coupling, the gap in r²SCAN+rVV10 of a compound of Pb, Bi or Po can be far wider than the real one, as it is in PbTe and Bi₂Te₃.", "With spin–orbit coupling a gap in r²SCAN+rVV10 is usually too narrow, so it needn't be nearer the real one than the gap without."], "caution": "Some of these results are doubtful; see the notes after them.", "values": {"host_band_gap_eV": 0.59, "stable_charges": [1, 0, -1], "transition_levels": [{"charges": "+1/0", "above_valence_band_eV": 0.0, "below_conduction_band_eV": 0.59}, {"charges": "0/-1", "above_valence_band_eV": 0.3, "below_conduction_band_eV": 0.29}], "formation_energy_with_fermi_level_at_valence_band_top_eV": {"+2": 1.66, "+1": 1.17, "0": 1.18, "-1": 1.48}, "formation_energy_with_fermi_level_in_mid_gap_eV": 1.18, "growth_for_these_energies": {"favours_the_defect": "most", "chemical_potentials_from_elements_at_0_K_eV": {"Cr": 0.0, "Mg": -0.52}, "in_equilibrium_with": ["the phases into which the crystal would decompose, in its place", "elemental Bi", "elemental Cr", "solid Mg₃Bi₂ from the Materials Project"]}, "unpaired_electrons": {"+1": 3, "0": 4, "-1": 5}, "capture_of_a_carrier": {"charge_before": -1, "captures": "hole", "zero_phonon_line_eV": 0.3, "relaxation_energy_eV": 0.14, "mean_phonon_energy_meV": 17, "huang_rhys_factor": 8.4, "classical_barrier_to_nonradiative_capture_eV": 0.05, "emission_peak_if_radiative_eV": null, "emission_width_at_300_K_eV": null}}, "structure": {"cell": {"a": 4.756, "c": 15.643}, "sites": [["Ba", "1a", 0, 0, 0], ["Mg", "1b", 0, 0, 0.5], ["Mg", "2d", "1/3", "2/3", 0.2048], ["Mg", "2d", "1/3", "2/3", 0.67], ["Bi", "2d", "1/3", "2/3", 0.3962], ["Bi", "2d", "1/3", "2/3", 0.8581]], "relaxed_in": "r²SCAN+rVV10", "starting_structure": "a calculated one, made by putting other elements into a structure from the Materials Project or the Crystallography Open Database and relaxing it with the learned potential PET-OMat"}, "ground_state": {"method": "r²SCAN+rVV10", "program": "our DFT code", "energy_above_hull_meV_per_atom": 7, "magnetic_order": "none"}, "notes_on_the_results": {"notes": ["Aligned by the mean electrostatic potential, HSE06's valence-band top lies 0.15 eV below r²SCAN+rVV10's, and its conduction-band bottom 0.02 eV below r²SCAN+rVV10's, whose gap is 0.46 eV with the supercell's settings. Spin–orbit coupling is left out, and may narrow that gap by up to about 1 eV. Unless it is said below, a deep level stays put while those edges move, so its depth changes by that edge's shift.", "At a charge of +1, with three unpaired electrons and 76% of the atoms' spin on one Cr, it has 4 Bi at 2.85 to 2.90 Å and 3 Mg at 3.30 to 3.40 Å, where Mg had 4 Bi at 2.92 to 2.99 Å and 3 Mg at 3.37 Å. At a charge of 0, with four unpaired electrons and 86% of the atoms' spin on one Cr, it has 4 Bi at 2.89 to 2.94 Å and 3 Mg at 3.22 to 3.30 Å, where Mg had 4 Bi at 2.92 to 2.99 Å and 3 Mg at 3.37 Å. At a charge of −1, with five unpaired electrons and 94% of the atoms' spin on one Cr, it has 4 Bi at 2.94 to 2.98 Å and 3 Mg at 3.14 to 3.21 Å, where Mg had 4 Bi at 2.92 to 2.99 Å and 3 Mg at 3.37 Å.", "These energies put the crystal 7 meV per atom above its competing phases of other formulas, which is within the functional's error, so it is taken as level with them, which narrows the chemical potentials' range or fixes them.", "At a charge of −1 the defect can capture a hole from the valence-band top, which frees 0.30 eV. The atoms then move, by 2.6 amu^½ Å in mass-weighted distance, and give 0.14 eV to phonons, so the emission peaks at 0.16 eV. Of that relaxation, 0.06 eV is the correction for the cell's size, mostly for the ions' polarisation beyond it. The motion and its forces are only those within the cell. By the forces that set off that motion, the phonons' mean energy is 17 meV, and so the Huang–Rhys factor is 8.4. That makes the band 0.11 eV wide at half its height in the cold, and 0.20 eV at 300 K. The two states' parabolas cross 0.05 eV up, which is the classical barrier to capture without light. Any error in HSE06's gap passes into these energies. Stiff modes rule the phonons' mean energy, so the Huang–Rhys factor is a lower bound. This isn't the light of a transition within Cr's own d or f shells, which wasn't calculated. By these energies so much of what the capture frees goes to phonons that it would hardly give light, so its peak and width are only for information. In our tests in GaN, this method's emission peaks were 0.15 to 0.9 eV too low.", "With the Fermi level at the valence-band top, the formation energy is 4.21 eV at a charge of +4 and 5.82 eV at −2. By these runs those charges are never stable, and in a larger cell the defect may not keep them.", "At a charge of +2, where it isn't stable, the last carriers may be the band's own, which only so small a cell holds near the defect. The level (+1/0) lies inside r²SCAN's own valence band, and would leave the gap if it moved with that edge to HSE06's. The level (+1/0) lies so near the valence-band top that the charge +1 may not be stable. Only the nearest neighbours are listed, so longer bonds may be left out."]}, "run_times": {"this_property": ["Our DFT code, r²SCAN single point, 2 runs (10 atoms): 6 s (36 k-points) and 8 s (144 k-points) on 4 vCPUs (AMD EPYC).", "Our DFT code, r²SCAN single point with band energies (10 atoms, 98 k-points, bands at 76 k-points): 11 s on 16 vCPUs (AMD EPYC).", "Our DFT code, r²SCAN single point with band energies, 3 runs (10 atoms, 98 k-points): from 8 s (bands at 5 k-points) to 12 s (bands at 26 k-points) on 4 vCPUs (AMD EPYC), summing to 31 s.", "Our DFT code, HSE06 single point with band energies (10 atoms, 72 k-points, bands at 1 k-point): 69 s on 16 vCPUs (AMD EPYC).", "Our DFT code, r²SCAN single point with band energies (10 atoms, 72 k-points, bands at 4 k-points): 5 s on 4 vCPUs (AMD EPYC).", "Our DFT code, r²SCAN DFPT Γ-point phonons, permittivity and Born charges with their ground state (10 atoms, 144 k-points, 1,125-point k-mesh for the density and further k-points of its own for the field's response): 2.6 min on 16 vCPUs (AMD EPYC).", "pydefect, finite-size charge corrections, 41 runs: 2 to 3 s each on 4 vCPUs, summing to 98 s.", "Its runs, timed or not, include those on the perfect crystal, and any on an element, but not those behind its hull of competing phases."]}}